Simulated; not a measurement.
{"formula": "ScF3", "space_group": "Pm-3m", "property": "relaxed structure and ground state", "method": {"name": "optB86b-vdW", "program": "VASP 6.6.1", "in_general": "The crystal is relaxed with density functional theory in VASP, a plane-wave PAW code, using optB86b-vdW, a nonlocal van der Waals functional, with spin. DFT starts from a learned potential's guess (PET-MAD or PET-OMat) where that lies near the starting structure, and from the starting structure too where the guess goes far. A few collinear magnetic orders are tried wherever a moment survives, and the relaxation keeps the starting symmetry unless such an order lowers it. All this is at 0 K, for perfectly ordered crystals, without zero-point energy, spin–orbit coupling or a Hubbard U. VASP gives the energies, forces and stresses, and our own optimiser moves the atoms and the cell, with the stress corrected for the finite cutoff."}, "structure": {"cell": {"a": 4.04}, "sites": [["Sc", "1a", 0, 0, 0], ["F", "3d", 0.5, 0, 0]], "relaxed_in": "optB86b-vdW", "starting_structure": "a measured one from the Crystallography Open Database", "before_relaxation": {"space_group": "Pm-3m", "cell": {"a": 4.012}, "sites": [["Sc", "1a", 0, 0, 0], ["F", "3d", 0.5, 0, 0]]}}, "values": {"volume_Å3_per_atom": 16.48, "density_g_per_cm3": 2.57, "formation_energy_eV_per_atom": -4.076, "band_gap_eV": 6.24, "least_direct_gap_eV": 6.76, "magnetic_order": "none"}, "measured": ["Measured at 300 K: a = 4.012 Å (Hu et al., Journal of the American Chemical Society, 2014; COD 4127282). The relaxed volume is 2.1% larger."], "notes_on_the_results": {"notes": ["Relaxed ScF₃: space group Pm-3m, 4 atoms in the primitive cell, 16.48 Å³ per atom, 2.57 g/cm³", "Neighbours: Sc has 6 F at 2.02 Å [ScF₆ octahedron]. F has 2 Sc at 2.02 Å (180° apart).", "Formation energy: −4.076 eV per atom, from hcp Sc (space group P6_3/mmc) and F₂ molecules.", "Magnetism: no moments survive from a start with parallel spins.", "Band gap (optB86b-vdW): 6.24 eV, indirect, from R to Γ. The least direct gap is 6.76 eV, at Γ."]}, "run_times": {"this_calculation": ["VASP, optB86b-vdW single point, 2 runs (4 atoms): 22 s (500 k-points) and 24 s (5×5×5 k-mesh, spin-polarised, light settings) on 16 vCPUs.", "The learned potential PET-OMat, finite-difference Hessian to precondition DFT's relaxation (4 atoms): 12 s on 4 vCPUs (Intel Xeon).", "VASP, optB86b-vdW relaxation (4 atoms, 5×5×5 k-mesh, 3 steps): 32 s on 16 vCPUs (Intel Xeon).", "VASP, optB86b-vdW single point with band energies (4 atoms, 128 k-points, bands at 49 k-points): 30 s on 16 vCPUs (AMD EPYC).", "Together these used 30 vCPU-minutes."]}}